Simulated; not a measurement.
{"step": "N• + H₂ → N–H + H", "site": "a dangling bond on N, backed by three Ga", "place": "0.9 Å into the GaN from interface 2, the N face, (000-1), of GaN under Si₃N₄", "stack": "Si₃N₄ on the polar faces of GaN", "series": ["the step X• + H₂ → X–H + H (X is the site's own atom), at the dangling bonds in a stack of Si₃N₄ on the polar faces of GaN", "X• + H₂ → X–H + H (X is the site's own atom), at the dangling bond that H174 leaves in a stack of Si₃N₄ on the polar faces of Al₀.₂₅Ga₀.₇₅N, and in stacks of the same bonding, by the channel's share of Al"], "model": "The clean cell has 292 atoms and is 11.5 × 11.5 Å in the plane. It repeats 12 Å of GaN and 11 Å of amorphous Si₃N₄, with no vacuum. In the plane the GaN has r²SCAN's lattice constant (a = 3.184 Å). The film is one small network of about 3.0 g/cm³, which stands in for the glass. 10% of its atoms are H, which its band edges and permittivity leave out. Interface 1 has 13 Ga–N bonds to the film. Interface 2 has seven N–Si bonds to the film, with three threefold N atoms left unbonded to it. Both faces' bonding was chosen by counting electrons, to fill every bond and to offset the crystal's polarisation. In r²SCAN the highest filled level, which lies mostly on N in the film, is 0.4 eV over the channel's valence edge. The cell has one twofold N atom, five fourfold N atoms and one fivefold Si atom. The cell is one of 48 networks that were annealed by switching bonds under a model of springs, with 21 H atoms on chosen sorts of site. The learned potential PET-MAD relaxed the lowest, and r²SCAN chose among eight for a low energy, a clean gap, a small field in the channel and a usual density. The cell was aged until 47 anneals and pushes with PET-MAD proposed nothing that r²SCAN put 0.01 eV lower. r²SCAN then relaxed its atoms and its period. A real interface has many local structures, and this is only one.", "method": "Plane-wave PAW DFT in our DFT code, with waves that fade out about a cutoff of 510 eV and end at 561, the one k-point (¼, ¼, ¼) and 0.01 eV of Gaussian smearing. A model of springs sketched routes for this step, with its possible partners and the sides from which they meet. A learned potential followed those, and proposed 2 routes. The meta-GGA r²SCAN took a single point at each one's top, and relaxed the ends of each, with all atoms free in a fixed lattice. It ran a climbing-image nudged elastic band of five inner images on 2 of them, and the one with about the lowest top is given, with a preference for the named bonds and for low ends. The screened hybrid HSE06 then relaxed that route's ends and band again. The values in the double range-separated hybrid HISS and the long-range corrected hybrid LC-ωPBE are single points on HSE06's structures. The values in r²SCAN+rVV10 and the GGA RPBE are single points on r²SCAN's structures. The periodic images of each stage's fitted dipole are removed by this study's own model of layered dielectrics. Every functional's start, top and end were solved with a search for lower electronic states. This is one step at one site of one model, and another mechanism can be lower. The energies have no vibrations, tunnelling or temperature.", "known_errors": "Against 10 measured activation energies of H₂'s reaction with dangling bonds and of the H's loss, with zero-point terms, HSE06 was 0.35 eV off on average (16% of their size). That missed our marks, but beat predicting no change between like cases. The others' mean misses were: HISS 0.36 eV (17%), r²SCAN 0.39 eV (18%). At the Si and Ge of a channel, its barriers counted from H₂ in the gas were on average 0.33 eV too low (21%), and its energies to free an H atom 0.48 eV too high (18%). Some of the measured barriers count from H₂ dissolved in the oxide, which could move that first error by 0.1 eV (6%) either way. Those are all in Si, SiGe, SiC or SiO₂, and no other material's, passivant's or step's energy was checked. In 162 cases drawn at random, a wider search from another seed found a top over 0.1 eV lower in r²SCAN for 11, by up to 1.05 eV (65% of its barrier). In 124 cases, VASP's r²SCAN barrier on the same structures differed by 0.01 eV on average (0.9%). A site alone was relaxed once from the clean stack's structure, with no search for lower forms. ", "notes": ["In HSE06 and r²SCAN the H that is given off ends bonded to Si230, and not as a free atom.", "In HSE06 and r²SCAN the start lies under 0.03 eV below the top, and so is hardly a minimum.", "In RPBE the top's final energy lies 0.02 eV under an end's, which stands for it."], "conventions": "The reaction energy is the end's less the start's. Each is this route's own local minimum, with the reactants or the products side by side, and their lowest form can lie well under it. Atoms keep their numbers in the clean stack, but for added ones and the site's own H, which follow those, and z runs across the layers. Each near atom is given in one periodic image, so a bond may cross the cell's edge. An IAO charge is an atom's charge in our DFT code's intrinsic atomic orbitals.", "bonds_in_HSE06": {"broken": ["H293–H294"], "formed": ["N13–H293", "Si230–H294"]}, "barrier_eV": {"HSE06": 0.02, "HISS": 0.09, "LC-ωPBE": 0.09, "r²SCAN": 0.01, "r²SCAN+rVV10": 0.01, "RPBE": 0.0}, "reverse_barrier_eV": {"HSE06": 1.19, "HISS": 1.2, "LC-ωPBE": 1.22, "r²SCAN": 1.08, "r²SCAN+rVV10": 1.08, "RPBE": 1.05}, "reaction_energy_eV": {"HSE06": -1.17, "HISS": -1.11, "LC-ωPBE": -1.13, "r²SCAN": -1.07, "r²SCAN+rVV10": -1.07, "RPBE": -1.05}, "eV over the neutral dangling bond alone and H₂ in the gas": {"start": {"HSE06": 0.81, "HISS": 0.74, "LC-ωPBE": 0.77, "r²SCAN": 0.78, "r²SCAN+rVV10": 0.67, "RPBE": 1.2}, "top": {"HSE06": 0.83, "HISS": 0.84, "LC-ωPBE": 0.86, "r²SCAN": 0.79, "r²SCAN+rVV10": 0.68, "RPBE": 1.2}, "end": {"HSE06": -0.36, "HISS": -0.36, "LC-ωPBE": -0.36, "r²SCAN": -0.29, "r²SCAN+rVV10": -0.4, "RPBE": 0.15}}, "eV over the neutral passivated site alone and a free H atom": {"start": {"HSE06": 1.02, "HISS": 1.05, "LC-ωPBE": 1.14, "r²SCAN": 0.73, "r²SCAN+rVV10": 0.66, "RPBE": 0.91}, "top": {"HSE06": 1.04, "HISS": 1.14, "LC-ωPBE": 1.23, "r²SCAN": 0.74, "r²SCAN+rVV10": 0.66, "RPBE": 0.91}, "end": {"HSE06": -0.14, "HISS": -0.06, "LC-ωPBE": 0.01, "r²SCAN": -0.34, "r²SCAN+rVV10": -0.41, "RPBE": -0.14}}, "reaction_energy_between_the_separated_parts_eV": {"HSE06": -0.21, "HISS": -0.3, "LC-ωPBE": -0.37, "r²SCAN": 0.05, "r²SCAN+rVV10": 0.01, "RPBE": 0.29}, "agreement_of_the_functionals": {"spread_of_the_barrier": "0.09 eV, where HSE06's barrier is 0.02 eV", "all_give_the_reaction_energy_one_sign": true}, "paths": {"HSE06": {"distance_along_it_angstrom": [0.0, 0.46, 0.72, 0.98, 1.24, 1.55, 1.78], "uncorrected_energy_eV": [0.0, 0.02, -0.21, -0.71, -0.94, -1.14, -1.17], "lengths_angstrom": {"N13–H293": [1.94, 1.59, 1.25, 1.05, 1.03, 1.03, 1.02], "Si230–H294": [2.49, 2.36, 2.3, 2.17, 1.95, 1.66, 1.62], "H293–H294": [0.76, 0.8, 0.98, 1.3, 1.47, 1.51, 1.53]}}, "r²SCAN": {"distance_along_it_angstrom": [0.0, 0.34, 0.62, 0.88, 1.15, 1.4, 1.66], "uncorrected_energy_eV": [0.0, 0.01, -0.12, -0.58, -0.85, -1.03, -1.07], "lengths_angstrom": {"N13–H293": [1.93, 1.68, 1.34, 1.08, 1.04, 1.03, 1.03], "Si230–H294": [2.49, 2.38, 2.27, 2.17, 1.94, 1.7, 1.62], "H293–H294": [0.76, 0.78, 0.93, 1.22, 1.41, 1.49, 1.52]}}}, "hydrogen's_vibrations_in_r²SCAN": {"moving_atoms_with_all_others_held": ["H293", "H294"], "harmonic_modes_per_cm": {"start": [252, 440, 509, 666, 733, 4016], "top": ["124i", 426, 573, 699, 839, 3415], "end": [691, 905, 972, 997, 1505, 3141], "H₂ in the gas": [4437]}, "zero_point_energy_to_add_eV": {"barrier": {"H": -0.041, "D": -0.029}, "top_over_H₂_in_the_gas": {"H": 0.09, "D": 0.07}, "reverse_barrier": {"H": -0.14, "D": -0.099}, "reaction_energy": {"H": 0.099, "D": 0.07}}}, "rates": {"about": "Estimates as (kT/h) exp(−barrier/kT), with any zero-point term above, and with no entropy or tunnelling. They are for atoms that already lie as at that end, so the supply of a reactant isn't in them. A barrier under 0.15 eV has none, nor has a path with no top between its ends, or an end that is held or that lies over a dip. The isotope ratio is from the harmonic partition functions of the modes above. An error of 0.1 eV is a factor of 18 at 125 °C, and of 6 at 400 °C.", "reverse at 125 °C": {"log10_per_second": {"HSE06": -0.4, "HISS": -0.5, "LC-ωPBE": -0.8, "r²SCAN": 1.0, "r²SCAN+rVV10": 1.0, "RPBE": 1.4}, "spread_in_decades": 2.2, "rate_over_that_with_D_for_every_moving_H": 2.8}, "reverse at 400 °C": {"log10_per_second": {"HSE06": 5.3, "HISS": 5.2, "LC-ωPBE": 5.1, "r²SCAN": 6.1, "r²SCAN+rVV10": 6.1, "RPBE": 6.3}, "spread_in_decades": 1.2, "rate_over_that_with_D_for_every_moving_H": 1.8}}, "electrons_in_HSE06": {"gap of GaN, eV": 3.21, "start": {"iao_charges": {"H293": 0.02, "H294": 0.02, "N13": -0.61}, "hirshfeld_spins": {"N13": 0.7}, "localised orbitals over the valence edge of GaN": [{"eV": 1.9, "spin": "down", "filling": 0.0, "largest_shares": {"N13": 0.6}}]}, "top": {"iao_charges": {"H293": 0.07, "H294": 0.03, "N13": -0.66}, "hirshfeld_spins": {"N13": 0.58, "H294": 0.11}, "localised orbitals over the valence edge of GaN": [{"eV": 1.87, "spin": "down", "filling": 0.0, "largest_shares": {"N13": 0.48, "H294": 0.14, "H293": 0.07}}]}, "end": {"iao_charges": {"H293": 0.29, "H294": -0.13, "N13": -0.82}, "hirshfeld_spins": {"N173": 0.5, "H294": 0.18, "Si230": 0.08}, "localised orbitals over the valence edge of GaN": [{"eV": 2.85, "spin": "down", "filling": 0.0, "largest_shares": {"N173": 0.43, "H294": 0.23}}]}}, "ends_in_HSE06": {"start": [{"atom": "H293", "bonds_angstrom": {"H294": 0.756}}, {"atom": "H294", "bonds_angstrom": {"H293": 0.756}}, {"atom": "N13", "bonds_angstrom": {"Ga27": 1.915, "Ga29": 1.917, "Ga26": 1.92}, "bond_angles_degrees": [114.2, 118.0, 118.7]}], "end": [{"atom": "H293", "bonds_angstrom": {"N13": 1.024}}, {"atom": "H294", "bonds_angstrom": {"Si230": 1.617}}, {"atom": "N13", "bonds_angstrom": {"H293": 1.024, "Ga27": 1.919, "Ga26": 1.927, "Ga29": 1.932}, "bond_angles_degrees": [103.3, 105.5, 106.4, 111.2, 114.5, 114.6]}]}, "near_atoms_in_HSE06_angstrom": {"start": {"H294": [-0.23, -0.03, -0.11], "H293": [0.31, 0.24, 0.34], "H168": [-1.66, -0.87, -0.4], "N13": [1.12, 0.23, 2.11], "H163": [-1.93, 1.03, 0.88], "Si230": [1.8, 0.55, -1.43], "Si167": [-1.18, -2.2, 0.01], "N173": [1.42, 2.02, -0.67], "N248": [0.42, -2.56, -0.75], "N252": [0.59, 0.02, -2.64], "N246": [2.63, -0.82, -0.55], "N11": [-1.96, 0.97, 1.9], "N8": [-1.1, -2.12, 1.76], "Ga27": [-0.23, 1.52, 2.55], "Ga26": [0.61, -1.58, 2.48], "H161": [0.04, 3.19, 1.0], "Si204": [0.37, 3.28, -1.04], "Si212": [-0.41, 1.26, -3.21], "N10": [1.96, -2.7, 1.68], "Ga29": [2.95, 0.74, 2.32], "N42": [-0.22, 1.51, 4.46], "N41": [0.65, -1.57, 4.4], "Ga58": [1.13, 0.23, 5.0], "N44": [2.89, 0.74, 4.3]}, "top, those over 0.1 Å from the start": {"H294": [0.0, 0.0, 0.0], "H293": [0.51, 0.12, 0.6], "H168": [-1.56, -0.82, -0.39]}, "end, those over 0.1 Å from the start": {"H294": [0.39, 0.34, -0.44], "H293": [1.03, 0.27, 0.95], "H168": [-1.48, -0.78, -0.37], "N13": [1.11, 0.23, 1.97], "Si230": [1.67, 0.46, -1.42], "N252": [0.55, -0.01, -2.76]}}, "other_routes_in_r²SCAN": ["Its top lies 0.07 eV over the given one's."], "run_times": ["r²SCAN relaxation in our DFT code (292 atoms): 60 s on 16 vCPUs (AMD EPYC).", "r²SCAN single point with a search for lower states in our DFT code, 5 runs (291 to 293 atoms): 124 to 264 s each on 16 vCPUs (AMD EPYC, Intel Xeon).", "sketches of the reaction's routes from a model of springs: 4 s on 2 vCPUs (AMD EPYC).", "searches for saddles and their ends with a learned potential, and not DFT (293 atoms): 18 s on one shared H100.", "r²SCAN single point in our DFT code, 2 runs (293 atoms): 124 to 147 s each on 16 vCPUs (Intel Xeon).", "r²SCAN relaxation of a reaction's end in our DFT code, 5 runs (291 to 293 atoms): 197 to 298 s each on 16 vCPUs (AMD EPYC, Intel Xeon).", "r²SCAN elastic band in our DFT code, 2 runs (293 atoms): 1,232 to 1,469 s each on 32 vCPUs (AMD EPYC, Intel Xeon).", "HSE06 relaxation in our DFT code (292 atoms): 520 s on 16 vCPUs (AMD EPYC).", "HSE06 single point with a search for lower states in our DFT code (292 atoms): 599 s on 32 vCPUs (AMD EPYC).", "HSE06 relaxation of a reaction's end in our DFT code, 3 runs (291 to 293 atoms): 24 to 25 s each on one H200.", "HSE06 elastic band in our DFT code (293 atoms): 201 s on one H200.", "HSE06 single point with a search for lower states in our DFT code, 4 runs (291 to 293 atoms): 37 to 41 s each on one H200.", "HISS single point with a search for lower states in our DFT code, 4 runs (291 to 293 atoms): 53 to 87 s each on one H200.", "HISS single point with a search for lower states in our DFT code (292 atoms): 620 s on 32 vCPUs (AMD EPYC).", "RPBE single point with a search for lower states in our DFT code, 5 runs (291 to 293 atoms): 113 to 250 s each on 16 vCPUs (AMD EPYC, Intel Xeon).", "r²SCAN+rVV10 single point with a search for lower states in our DFT code, 5 runs (291 to 293 atoms): 159 to 228 s each on 16 vCPUs (AMD EPYC).", "LC-ωPBE single point with a search for lower states in our DFT code, 5 runs (291 to 293 atoms): 79 to 93 s each on one H200.", "r²SCAN displacements of hydrogen in our DFT code, 3 runs (293 atoms): 595 to 1,374 s each on 16 vCPUs (AMD EPYC, Intel Xeon)."]}